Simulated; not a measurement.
{"formula": "SrCoNiGe2", "space_group": "I-4m2", "property": "magnetic moments under pressure", "method": {"name": "r²SCAN, from cells of slightly less and more volume with the shape and atoms relaxed, at 0 K", "program": "dft", "known_error": "In our tests of r²SCAN on three strongly magnetic metals, the net moment's fall with pressure was within 12% of the measured one in two of them, but three times too small in YFe₂, and in 29 crystals whose d ln m/d ln V was 1 or more, another meta-GGA found no magnetic order in half, and typically differed by a factor of two in the rest."}, "notes": ["The remaining notes are on the crystal's structure and ground state.", "r²SCAN can give a metal moments that are too large, or that the real one lacks, and can choose the wrong order."], "values": {"log_moment_slope_with_log_volume": 0.74, "hydrostatic_bulk_modulus_GPa": 67.5}, "structure": {"cell": {"a": 4.111, "c": 10.577}, "sites": [["Sr", "2a", 0, 0, 0], ["Co", "2c", 0, 0.5, 0.25], ["Ni", "2d", 0, 0.5, 0.75], ["Ge", "4e", 0, 0, 0.3584]], "relaxed_in": "r²SCAN", "starting_structure": "a calculated one from the Open Quantum Materials Database"}, "ground_state": {"method": "r²SCAN", "program": "dft", "energy_above_hull_meV_per_atom": 0, "magnetic_order": "antiferromagnetic"}, "notes_on_the_results": {"notes": ["With 2% less and more volume (steps of 0.02 in ln V), and the shape and atoms relaxed, in the same magnetic order, the pressure changes by +1.44 and −1.26 GPa, which is a bulk modulus of 67.5 GPa. Each 1% of volume changes a by 0.21% and c by 0.57%.", "The integral of the spin density's size, which is 0.35 μB per atom, changes by −1.53% when squeezed and by +1.43% when stretched, so d ln m/d ln V is 0.74."]}, "run_times": {"this_property": ["r²SCAN relaxation in a fixed cell, 8 runs (10 atoms, 560 k-points, spin-polarised): from 24 s to 48 s (both of those: 3 steps) on 16 vCPUs (AMD EPYC), summing to 4.8 min."]}}